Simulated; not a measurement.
{"series": "the N 1s line of N that is bonded to three Ga and one Si at an interface, from that of the GaN there, by the stack", "what_changes": "the stack, and the atom's own place and strain", "about": "These values are gathered from the members' own records, and the series may have further members that aren't given here. A pair of members is compared in the methods that have both. The methods disagree on it if two put it in opposite orders, each by more than any stated margin, and it's otherwise too close to tell if one is within that margin. Signs are counted likewise. A percentage is null where the mean size is within the margin. Agreement between methods doesn't show that they're right.", "quantities": [{"quantity": "its shift, in eV", "methods_and_checks": ["XPS binding energies by ΔSCF in VASP 6.6.1, with plane waves to 420 eV and PAW potentials, in the screened hybrid HSE06, the meta-GGA r²SCAN and the GGA PBEsol, each self-consistent. A binding energy is the total energy with one core electron taken from one atom, less the ground state's, with the atoms held. The valence electrons relax about the hole. The hole is spherical and has no spin, and the other core electrons are frozen, so there are no multiplets, spin–orbit splittings, satellites or widths. The structures were relaxed beforehand in our DFT code's HSE06. The runs have the one k-point (¼, ¼, ¼). The electron leaves the cell, and the hole's periodic images are removed by this study's own solution of Komsa and Pasquarello's model, with the layers' calculated optical permittivities. That leaves a lone hole at its nearest interface, with the thick layer on each side going on for ever, and with any layer of under 8.5 Å between them as it is. No layer has free carriers. Each binding energy is calculated as a difference from the same line in a gas, and put on an absolute scale by the measured N 1s at 405.56 eV in NH₃ (as given in Huang, J. Chem. Theory Comput., 20, 7990, 2024). A shift uses no measured value. The valence edge of GaN is its bulk's, at the layer's middle in the clean stack, in each functional's own bands, and a crystal's includes spin–orbit coupling. Its distance from this cell's last filled level is our DFT code's, with r²SCAN's for PBEsol. A measurement from the Fermi level is higher by that level's height over the edge. Against measurements, this study's HSE06 values (r²SCAN's at metals) were off on average by 0.32 eV (28.4%) in 55 shifts of atoms at interfaces or defects (with the right sign in 50 of the 51 of 0.3 eV or more), 0.33 eV (12.1%) in 16 shifts between layers (with the right sign in 16 of the 16 of 0.3 eV or more) and 0.42 eV (42% of a typical shift of 1 eV) in 38 lines counted from another element's or from a metal's Fermi level. Our marks are 25% with nine right signs in ten for each of the first two groups, and 0.5 eV for the third. By those, the first misses. Without GeO₂'s values, whose miss led us to change Ge's PAW file, the first group was 0.29 eV (26.6%) off, and the first misses. 49 more measured values have no calculated one. A measured peak's assignment to a bonding is itself often inferred, and some were measured on another shell, as Ga's and Ge's 3d. As a test of the frozen core, HSE06's shifts between gas molecules were set against all-electron ΔSCF in PySCF: N 1s was, on average over 5 shifts, 0.07 eV (2%) off. Each value is one atom's, in one small model, and atoms of one bonding differ by a few tenths of an eV in a glass. The core is frozen but for the hole."], "members": [{"member": "N12 in a stack of Si₃N₄ on the polar faces of GaN, 0.8 Å into the GaN from interface 2", "HSE06": 0.51, "r²SCAN": 0.5, "PBEsol": 0.47}, {"member": "N16 in a stack of SiO₂ on GaN(1-100), 0.7 Å into the GaN from interface 2", "HSE06": 0.41, "r²SCAN": 0.41, "PBEsol": 0.37}, {"member": "N16 in a stack of Si₃N₄ on GaN(1-100), 0.7 Å into the GaN from interface 2", "HSE06": 0.41, "r²SCAN": 0.4, "PBEsol": 0.37}, {"member": "N4 in a stack of Al₂SiO₅ on GaN(0001), 0.8 Å into the GaN from interface 2", "HSE06": 0.27, "r²SCAN": 0.26, "PBEsol": 0.24}, {"member": "N5 in a stack of SiO₂ on the polar faces of GaN, 0.7 Å into the GaN from interface 2", "HSE06": 0.31, "r²SCAN": 0.31, "PBEsol": 0.28}], "agreement": {"margin": 0.1, "all methods": {"on_each_member's_sign": {"agree": 5, "disagree": 0}, "on_each_pair's_order": {"agree": 4, "disagree": 0, "too_close_to_tell": 6}}, "r²SCAN against HSE06": {"on_each_member's_sign": {"agree": 5, "disagree": 0}, "on_each_pair's_order": {"agree": 4, "disagree": 0, "too_close_to_tell": 6}, "mean_difference": -0.006, "mean_absolute_difference_as_percent_of_the_mean_size": 1.6, "mean_absolute_difference_in_changes_between_members_as_percent_of_their_mean_size": 5.2}, "PBEsol against HSE06": {"on_each_member's_sign": {"agree": 5, "disagree": 0}, "on_each_pair's_order": {"agree": 4, "disagree": 0, "too_close_to_tell": 6}, "mean_difference": -0.036, "mean_absolute_difference_as_percent_of_the_mean_size": 9.4, "mean_absolute_difference_in_changes_between_members_as_percent_of_their_mean_size": 5.2}}}]}